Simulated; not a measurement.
{"formula": "TaMnFeGe", "space_group": "F-43m", "property": "band gap", "method": {"name": "HSE06, without phonons or spin–orbit coupling, but for the values that name the coupling", "program": "dft", "known_error": "In our tests on eight compounds of Cr, Fe, Co or Ni without moments, HSE06's gap was always wider than the measured one, by 0.5 to 2.3 eV, about as much as it lay above plain r²SCAN's."}, "notes": ["The change that spin–orbit coupling makes to the gap is from HSE06 made self-consistent with it.", "The remaining notes are on the crystal's structure and ground state.", "r²SCAN puts the magnetic metals Cr, Fe and Co too low in energy beside many of their compounds, so one that has been made can seem unstable, most of all where that element is among its competing phases."], "values": {"band_gap_eV": 1.3, "gap_type": "indirect", "valence_top_at": "Γ", "conduction_bottom_at": "X", "least_direct_gap_eV": 1.98, "least_direct_gap_at": "X", "band_gap_with_spin_orbit_eV": 1.2, "least_direct_gap_with_spin_orbit_eV": 1.89}, "structure": {"cell": {"a": 5.872}, "sites": [["Ta", "4a", 0, 0, 0], ["Mn", "4c", 0.25, 0.25, 0.25], ["Fe", "4d", 0.75, 0.75, 0.75], ["Ge", "4b", 0.5, 0.5, 0.5]], "relaxed_in": "r²SCAN", "starting_structure": "a calculated one from the Open Quantum Materials Database"}, "ground_state": {"method": "r²SCAN", "program": "dft", "energy_above_hull_meV_per_atom": 171, "band_gap_eV": 0.59, "band_gap_with_spin_orbit_eV": 0.52, "magnetic_order": "none"}, "run_times": {"this_property": ["HSE06 single point with band energies (4 atoms, 7×7×7 k-mesh, bands at 4 k-points): 20 s on 16 vCPUs (AMD EPYC).", "HSE06 single point (4 atoms, 4×4×4 k-mesh): 7 s on 16 vCPUs (AMD EPYC).", "HSE06+SOC single point (4 atoms, 4×4×4 k-mesh): 22 s on 16 vCPUs (AMD EPYC).", "Together these used 13 vCPU-minutes."]}}